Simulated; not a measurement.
{"formula": "La8Ir3PdAu4", "space_group": "R-3m", "property": "Mössbauer parameters", "of": {"nucleus": "193Ir"}, "method": {"name": "r²SCAN", "program": "dft", "known_error": "These runs use's own PAW data, which differ from the ground state's."}, "notes": ["Spin–orbit coupling is left out, which can move the gradients at and beside Ir and Au. In our tests it moved some heavy elements' by next to nothing, and Bi's in Bi₂Se₃ by over half."], "structure": {"cell": {"a": 8.502, "c": 21.585}, "sites": [["La", "6c", 0, 0, 0.24], ["La", "18h", 0.1621, 0.8379, 0.0925], ["Ir", "9d", 0.5, 0, 0.5], ["Pd", "3b", 0, 0, 0.5], ["Au", "3a", 0, 0, 0], ["Au", "9e", 0.5, 0, 0]], "relaxed_in": "r²SCAN", "starting_structure": "a calculated one from the Alexandria database"}, "values": {"sites": {"Ir": {"isomer_shift_mm_per_s": 3.65, "quadrupole_splitting_mm_per_s": -0.96, "Vzz_1e21_V_per_m2": -6.24, "asymmetry": 0.07, "Vzz_axis": "at 69° to its shortest bond (to La)"}}}, "ground_state": {"method": "r²SCAN", "program": "dft", "energy_above_hull_meV_per_atom": 39, "magnetic_order": "none"}, "notes_on_the_results": {"notes": ["The parameters are for atoms at rest. Velocities are for the γ ray of 73 keV. The splitting has the sign of eQVzz, for the ground level's tabulated quadrupole moment Q of +751 mb (Stone, IAEA, INDC(NDS)-0833, 2021).", "By Löwdin's projections in the DFT code, Ir's d orbitals hold 8.17 electrons, and dxy + dx²−y² − (dxz + dyz)/2 − dz² is −0.04, with z along the axis of Vzz. These counts move charge from anions to cations, so they compare only between sites with like neighbours, and to about 0.03 electron. A positive imbalance makes Vzz more positive, but uneven p orbitals, which aren't counted, often outweigh it.", "The isomer shift is against Ir metal, from the density at the nucleus by a straight line that is fitted to the measured shifts of 7 sites. So few sites make the known error itself unsure, and five of them are complex ions, which we calculated in salts of our own choice."]}, "run_times": {"this_property": ["r²SCAN single point with electric field gradients (16 atoms, 432 k-points): 2.5 min on 4 vCPUs (Intel Xeon).", "r²SCAN single point with electric field gradients on a coarser k-mesh as a check (16 atoms, 6×6×6 k-mesh): 48 s on 4 vCPUs (Intel Xeon).", "r²SCAN single point (16 atoms, 8×8×8 k-mesh): 52 s on 16 vCPUs (Intel Xeon).", "Together these used 27 vCPU-minutes."]}}